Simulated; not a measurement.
{"series": "Core levels after a step on α-cristobalite SiO₂(101) with 4.9 single silanols per nm²: first SbL₃ binds at O–H and loses L as HL; and in this step Te(SiMe₃)₂ binds to the grafted group, whose L leaves with one SiMe₃", "what_changes": "the ligand L", "about": "These values are gathered from the members' own records, and the series may have further members that aren't given here. A pair of members is compared in the methods that have both. The methods disagree on it if two put it in opposite orders, each by more than any stated margin, and it's otherwise too close to tell if one is within that margin. Signs are counted likewise. A percentage is null where the mean size is within the margin. Agreement between methods doesn't show that they're right.", "quantities": [{"quantity": "Sb 3d5/2 binding energy from the clean face's vacuum level, in eV", "methods_and_checks": ["Plane-wave PAW DFT in VASP 6.6.1, as the difference of total energies with and without a core hole, corrected on a surface for the hole's periodic images. Each functional takes the same structure, which r²SCAN+rVV10 in our DFT code relaxed, mostly from a learned potential's proposal. Each element's binding energies are tied to one measured line, so the functionals' agreement on their size shows little, and it's their changes between members that test them. The runs have a frozen core, and on our test molecules r²SCAN's 2p shifts of Al, Si, P and S were on average 6 to 7% larger than all-electron PySCF's, by up to 0.6 eV, and some metals' were off by as large a share or more. A small shift whose initial- and final-state parts nearly cancel can be off by a larger one. A member with unlike atoms of an element gives the sort that its note names. Unless the quantity names an element, that atom can be of another element from one member to the next, as the one that binds comes first. Outside metals each face has its own zero, its vacuum level, so a change of binding energy between faces includes that of their potentials, and spectra wouldn't show it as it stands. Members can differ in their site and coverage, and their own records have the known errors."], "members": [{"member": "Cl", "note": "3d5/2 of Sb in C3H9ClSbSiTe, bonded to Cl and Te, and to O of the surface; its own record has a doubt; its sort is unchecked against measurements. Its energy was slow to settle, probably as electrons drifted into a level that the hole pulls down, so every functional's value may include some or all of that transfer.", "r²SCAN": 535.75, "HSE06": 535.88, "PBEsol": 535.68}, {"member": "OEt", "note": "3d5/2 of Sb in C5H14OSbSiTe, bonded to O and Te, and to O of the surface; its own record has a doubt; its sort is unchecked against measurements. Its energy was slow to settle, probably as electrons drifted into a level that the hole pulls down, so every functional's value may include some or all of that transfer.", "HSE06": 535.87, "PBEsol": 535.68}]}, {"quantity": "Si 2p3/2 binding energy from the clean face's vacuum level, in eV", "methods_and_checks": ["Plane-wave PAW DFT in VASP 6.6.1, as the difference of total energies with and without a core hole, corrected on a surface for the hole's periodic images. Each functional takes the same structure, which r²SCAN+rVV10 in our DFT code relaxed, mostly from a learned potential's proposal. Each element's binding energies are tied to one measured line, so the functionals' agreement on their size shows little, and it's their changes between members that test them. The runs have a frozen core, and on our test molecules r²SCAN's 2p shifts of Al, Si, P and S were on average 6 to 7% larger than all-electron PySCF's, by up to 0.6 eV, and some metals' were off by as large a share or more. A small shift whose initial- and final-state parts nearly cancel can be off by a larger one. A member with unlike atoms of an element gives the sort that its note names. Unless the quantity names an element, that atom can be of another element from one member to the next, as the one that binds comes first. Outside metals each face has its own zero, its vacuum level, so a change of binding energy between faces includes that of their potentials, and spectra wouldn't show it as it stands. Members can differ in their site and coverage, and their own records have the known errors."], "members": [{"member": "Cl", "note": "2p3/2 of Si in C3H9ClSbSiTe, bonded to 3 C and Te; its own record has a doubt; its sort is unchecked against measurements. Its energy was slow to settle, probably as electrons drifted into a level that the hole pulls down, so every functional's value may include some or all of that transfer.", "HSE06": 105.82, "PBEsol": 105.83}, {"member": "OEt", "note": "2p3/2 of Si in C5H14OSbSiTe, bonded to 3 C and Te; its own record has a doubt; its sort is unchecked against measurements. Its energy was slow to settle, probably as electrons drifted into a level that the hole pulls down, so every functional's value may include some or all of that transfer.", "HSE06": 106.02, "PBEsol": 106.0}]}, {"quantity": "Te 3d5/2 binding energy from the clean face's vacuum level, in eV", "methods_and_checks": ["Plane-wave PAW DFT in VASP 6.6.1, as the difference of total energies with and without a core hole, corrected on a surface for the hole's periodic images. Each functional takes the same structure, which r²SCAN+rVV10 in our DFT code relaxed, mostly from a learned potential's proposal. Each element's binding energies are tied to one measured line, so the functionals' agreement on their size shows little, and it's their changes between members that test them. The runs have a frozen core, and on our test molecules r²SCAN's 2p shifts of Al, Si, P and S were on average 6 to 7% larger than all-electron PySCF's, by up to 0.6 eV, and some metals' were off by as large a share or more. A small shift whose initial- and final-state parts nearly cancel can be off by a larger one. A member with unlike atoms of an element gives the sort that its note names. Unless the quantity names an element, that atom can be of another element from one member to the next, as the one that binds comes first. Outside metals each face has its own zero, its vacuum level, so a change of binding energy between faces includes that of their potentials, and spectra wouldn't show it as it stands. Members can differ in their site and coverage, and their own records have the known errors."], "members": [{"member": "Cl", "note": "3d5/2 of Te in C3H9ClSbSiTe, bonded to Si and Sb; its own record has a doubt; its sort is unchecked against measurements. Its energy was slow to settle, probably as electrons drifted into a level that the hole pulls down, so every functional's value may include some or all of that transfer.", "HSE06": 578.51, "PBEsol": 578.34}, {"member": "OEt", "note": "3d5/2 of Te in C5H14OSbSiTe, bonded to Si and Sb; its own record has a doubt; its sort is unchecked against measurements. Its energy was slow to settle, probably as electrons drifted into a level that the hole pulls down, so every functional's value may include some or all of that transfer.", "HSE06": 578.59, "PBEsol": 578.42}]}, {"quantity": "C 1s binding energy from the clean face's vacuum level, in eV", "methods_and_checks": ["Plane-wave PAW DFT in VASP 6.6.1, as the difference of total energies with and without a core hole, corrected on a surface for the hole's periodic images. Each functional takes the same structure, which r²SCAN+rVV10 in our DFT code relaxed, mostly from a learned potential's proposal. Each element's binding energies are tied to one measured line, so the functionals' agreement on their size shows little, and it's their changes between members that test them. The runs have a frozen core, and on our test molecules r²SCAN's 2p shifts of Al, Si, P and S were on average 6 to 7% larger than all-electron PySCF's, by up to 0.6 eV, and some metals' were off by as large a share or more. A small shift whose initial- and final-state parts nearly cancel can be off by a larger one. A member with unlike atoms of an element gives the sort that its note names. Unless the quantity names an element, that atom can be of another element from one member to the next, as the one that binds comes first. Outside metals each face has its own zero, its vacuum level, so a change of binding energy between faces includes that of their potentials, and spectra wouldn't show it as it stands. Members can differ in their site and coverage, and their own records have the known errors."], "members": [{"member": "Cl", "note": "1s of C in C3H9ClSbSiTe, bonded to 3 H and Si; its own record has a doubt; its sort is unchecked against measurements. Its energy was slow to settle, probably as electrons drifted into a level that the hole pulls down, so every functional's value may include some or all of that transfer.", "HSE06": 289.45, "PBEsol": 289.5}, {"member": "OEt", "note": "1s of C in C5H14OSbSiTe, bonded to 3 H and Si; its own record has a doubt; its sort is unchecked against measurements. Its energy was slow to settle, probably as electrons drifted into a level that the hole pulls down, so every functional's value may include some or all of that transfer.", "HSE06": 289.77, "PBEsol": 289.77}]}, {"quantity": "shift from the substrate's own line, of a surface atom that the species has changed, in eV", "methods_and_checks": ["Plane-wave PAW DFT in VASP 6.6.1, as the difference of total energies with and without a core hole, corrected on a surface for the hole's periodic images. Each functional takes the same structure, which r²SCAN+rVV10 in our DFT code relaxed, mostly from a learned potential's proposal. Each element's binding energies are tied to one measured line, so the functionals' agreement on their size shows little, and it's their changes between members that test them. The runs have a frozen core, and on our test molecules r²SCAN's 2p shifts of Al, Si, P and S were on average 6 to 7% larger than all-electron PySCF's, by up to 0.6 eV, and some metals' were off by as large a share or more. A small shift whose initial- and final-state parts nearly cancel can be off by a larger one. A member with unlike atoms of an element gives the sort that its note names. Unless the quantity names an element, that atom can be of another element from one member to the next, as the one that binds comes first. Outside metals each face has its own zero, its vacuum level, so a change of binding energy between faces includes that of their potentials, and spectra wouldn't show it as it stands. Members can differ in their site and coverage, and their own records have the known errors."], "members": [{"member": "Cl", "note": "1s of surface O bonded to Si, and to Sb of the species; its own record has a doubt; its sort is unchecked against measurements. Its energy was slow to settle, probably as electrons drifted into a level that the hole pulls down, so every functional's value may include some or all of that transfer.", "r²SCAN": -1.3, "HSE06": -1.33, "PBEsol": -1.23}, {"member": "OEt", "note": "1s of surface O bonded to Si, and to Sb of the species; its own record has a doubt; its sort is unchecked against measurements. Its energy was slow to settle, probably as electrons drifted into a level that the hole pulls down, so every functional's value may include some or all of that transfer.", "HSE06": -1.24, "PBEsol": -1.14}]}]}